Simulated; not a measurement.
{"formula": "Pd5Au", "space_group": "C2/m", "property": "electric field gradients and quadrupole couplings", "method": {"name": "r²SCAN", "program": "our DFT code", "known_error": "These runs use our DFT code's usual PAW data, as the ground state did."}, "notes": ["The gradients are for atoms at rest. Vzz is the tensor's principal value of largest size. A coupling is the size of eQVzz/h, for the isotope's tabulated quadrupole moment Q (Stone, IAEA, INDC(NDS)-0833, 2021). A site's number counts its element's sites in the structure's order.", "Spin–orbit coupling is left out, which can move the gradients at and beside Au. In our tests it moved some heavy elements' by next to nothing, and Bi's in Bi₂Se₃ by over half.", "The gradients are those of the magnetic state, whose order, uneven filling of the orbitals or slight distortion can give a site a gradient or an asymmetry that the structure's symmetry forbids. Where it makes a site's atoms differ, the largest is given. An NQR line leaves out the hyperfine field of that order, which would split it."], "caution": "Some of these results are doubtful; see the notes after them.", "structure": {"cell": {"a": 4.832, "b": 8.381, "c": 4.83, "beta": 109.33}, "sites": [["Pd", "2a", 0, 0, 0], ["Pd", "4g", 0, 0.3318, 0], ["Pd", "4h", 0, 0.1664, 0.5], ["Au", "2d", 0, 0.5, 0.5]], "relaxed_in": "r²SCAN", "starting_structure": "a calculated one from the Alexandria database"}, "values": {"sites": {"Pd1": {"Vzz_1e21_V_per_m2": -2.52, "asymmetry": 0.07, "isotope": "105Pd", "quadrupole_coupling_size_MHz": 40.2, "highest_NQR_line_MHz": 12.0}, "Pd2": {"Vzz_1e21_V_per_m2": -1.32, "asymmetry": 0.95, "isotope": "105Pd", "quadrupole_coupling_size_MHz": 21.1, "highest_NQR_line_MHz": 5.63}, "Pd3": {"Vzz_1e21_V_per_m2": 1.89, "asymmetry": 0.04, "isotope": "105Pd", "quadrupole_coupling_size_MHz": 30.1, "highest_NQR_line_MHz": 9.03}, "Au": {"Vzz_1e21_V_per_m2": -0.71, "asymmetry": 0.36, "Vzz_axis": "towards a neighbouring Pd", "isotope": "197Au", "quadrupole_coupling_size_MHz": 9.39, "highest_NQR_line_MHz": 4.79}}}, "ground_state": {"method": "r²SCAN", "program": "our DFT code", "energy_above_hull_meV_per_atom": 7, "magnetic_order": "ferromagnetic"}, "notes_on_the_results": {"notes": ["At Au, a coarser mesh of k-points changes the gradient by 11%.", "By Löwdin's projections in our DFT code, Au's d orbitals hold 9.70 electrons, and dxy + dx²−y² − (dxz + dyz)/2 − dz² is 0.00, with z along the axis of Vzz. These counts move charge from anions to cations, so they compare only between sites with like neighbours, and to about 0.03 electron. A positive imbalance makes Vzz more positive, but uneven p orbitals, which aren't counted, often outweigh it.", "The gradient at Pd1, Pd2 and Pd3 is what is left of large parts that cancel. In our repeats of gradients over 0.3 × 10²¹ V/m² that passed our other checks, our DFT code's and VASP's sizes differed by over a quarter at 3 of 36 sites of Pd.", "The gradient at Au is less sure than the known error says. Those of linear gold(I) were 11 to 38% too small, and those of square-planar gold(III) up to 1.9 mm/s off, most of all where the measured one is near zero.", "At Pd1, Pd2 and Pd3, a coarser mesh of k-points may change the gradient by up to a quarter, or by 0.04 × 10²¹ V/m² where it is small.", "Where the asymmetry is near 1, Vzz's sign and axis say little.", "The remaining notes are on the crystal's structure and ground state.", "DFT often gives a metal weak moments that the real one lacks, so this one's may not be real."]}, "run_times": {"this_property": ["Our DFT code, r²SCAN single point with electric field gradients (6 atoms, 4,500 k-points, spin-polarised): 86 s on 16 vCPUs (Intel Xeon).", "Our DFT code, r²SCAN single point with electric field gradients on a coarser k-mesh as a check (6 atoms, 13×13×13 k-mesh, spin-polarised): 72 s on 16 vCPUs (Intel Xeon).", "Our DFT code, r²SCAN single point (6 atoms, 10×10×10 k-mesh, spin-polarised): 41 s on 16 vCPUs (AMD EPYC).", "Together these used 53 vCPU-minutes."]}}